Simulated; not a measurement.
{"reaction": "GaMe2(NEt2) → GaMe(NEt2) + Me", "what": "Loss of Me from (diethylamido)dimethylgallium as a radical, in the gas", "ligands": {"Me": "methyl", "NEt2": "diethylamido"}, "about": "Each species is calculated as one uncharged molecule in vacuum, in its lowest form found, whatever its form in a real solid, liquid or vapour. Molecules are chosen to fill series, and some have never been made.", "series": ["Loss of Me from MMe2(NEt2) as a radical, in the gas", "Loss of X from Ga(NEt2)X2 as a radical, in the gas", "Loss of Me from GaMe2Z as a radical, in the gas"], "method": {"program": "The DFT code, in Gaussian basis sets, with all electrons and scalar relativity (X2C).", "structures": "Shapes, conformers and spins were searched with the learned potential OrbMol-v2. The lowest few of each spin were then relaxed in PBE0-D3(BJ), which also gave the harmonic vibrations. That used x2c-TZVPPall on C and H, and the energies' basis on other atoms.", "energies": "Single points on those structures, each with a search for lower electronic states, in x2c-TZVPPall (quadruple zeta from K on) with added diffuse functions, and with no counterpoise correction. Open shells are unrestricted, and so is a singlet where that lowers it. Each species has the spin that is lowest in ωB97M-V, which is the main method. ωB97M(2) is a double hybrid.", "CCSD(T)": "On restricted Hartree–Fock orbitals, in x2c-TZVPPall, plus MP2's change on going to x2c-QZVPPall with added diffuse functions. Hf to Hg instead have cc-pwCVTZ-PP and cc-pwCVQZ-PP, with core potentials. The valence is correlated, with any shells just under it, and the rest is frozen. It isn't extrapolated to a complete basis.", "thermal_terms": "An ideal gas at 1 bar, of rigid rotors with PBE0-D3(BJ)'s unscaled harmonic vibrations. The entropy of modes under about 100 cm⁻¹ is damped by Grimme's formula. Only one conformer counts, so entropies and free energies of floppy molecules are rough. All the methods share these terms, and the spin–orbit shift.", "charges_and_bond_orders": "Intrinsic charges and spin populations come from the DFT code's own form of intrinsic atomic orbitals, and bond orders are Wiberg–Mayer indices in similar orbitals.", "spin_orbit_coupling": "Only degenerate radicals' first-order lowering is counted, from their PBE0 orbitals, or for a free atom from the DFT code's built-in PBE atom."}, "check_against_measurements": "This reaction counts as unchecked, as the check had too few cases like it. On 36 measured main-group bond enthalpies (nearly all to H, halogens or alkyls, and none of them to Ga or In), ωB97M-V is off by a mean of 10 kJ/mol (3.1%), and passes the marks that were set beforehand.", "check_of_the_search": "Of 139 random reactions that were searched again, with 2.5 times the effort and other random starts, 0 of 263 species and 2 of 32 saddles came out over 4 kJ/mol lower. The largest fall in a barrier was 41 kJ/mol (13%). The reaction enthalpies moved by a mean of 0.1 kJ/mol (0.04%). That leaves out 1 whose repeat hadn't ended.", "products_less_reactants": {"enthalpy_at_298_K_kJ_per_mol": {"ωB97M-V": 323.7, "PBE0-D3(BJ)": 311.6, "r²SCAN-D4": 295.1, "ωB97M(2)": 326.6, "CCSD(T)": 324.6}, "agreement": "The 5 values agree on its sign. They span 31 kJ/mol, or 10% of ωB97M-V's.", "its_parts_kJ_per_mol": {"ωB97M-V electronic energy": 337.8, "spin–orbit shift": 0.0, "PBE0-D3(BJ) zero-point energy": -18.0, "heating to 298 K": 3.8}, "PBE0-D3(BJ)_entropy_at_298_K_J_per_mol_K": 160, "ωB97M-V_Gibbs_energy_at_1_bar_kJ_per_mol": {"298 K": 276, "500 K": 242, "700 K": 208}, "D3(BJ)_dispersion's_part_of_PBE0's_value_kJ_per_mol": 6.3}, "the_broken_bond_in_PBE0-D3(BJ)": {"ligand": "Me", "distances_Å": {"Ga–C": 1.957}, "bond_order": 0.89, "relaxed_force_constant_N_per_m": 234, "ligand's_intrinsic_charge_e": -0.3, "ligand's_Bader_charge_e": -0.42, "electronic_energy_to_part_the_unrelaxed_fragments_kJ_per_mol": 363, "their_relaxation_afterwards_kJ_per_mol": {"the rest": -2, "the ligand": -36}}, "ceilings_on_the_rate": {"method": "A rough ceiling, as no path was searched: the equilibrium constant, times the rate at which the two products would rejoin if every collision of hard spheres 5 Å across did so, and at most kT/h. A barrier to rejoining, a change of spin or the need to line up makes the real rate lower, perhaps by powers of ten. It's the forward rate alone, in the high-pressure limit, so a small molecule at a reactor's pressure can be far slower, and a surface far faster. The rates aren't checked against measurements, and an error of 10 kJ/mol changes one 8-fold at 300 °C. The methods share their entropies, whose error can be tenfold too, and isn't in the spread.", "200 °C": {"log10_of_the_rate_per_s": {"ωB97M-V": -17.2, "PBE0-D3(BJ)": -15.9, "r²SCAN-D4": -14.0, "ωB97M(2)": -17.5, "CCSD(T)": -17.3}, "spread_across_methods_in_powers_of_ten": 3.5, "in_ωB97M-V": {"set_by": "the products' parting", "ΔH_kJ_per_mol": 324, "log10_of_the_prefactor_of_exp(−ΔH/RT)_per_s": 18.5}}, "300 °C": {"log10_of_the_rate_per_s": {"ωB97M-V": -10.9, "PBE0-D3(BJ)": -9.8, "r²SCAN-D4": -8.3, "ωB97M(2)": -11.2, "CCSD(T)": -11.0}, "spread_across_methods_in_powers_of_ten": 2.9, "in_ωB97M-V": {"set_by": "the products' parting", "ΔH_kJ_per_mol": 323, "log10_of_the_prefactor_of_exp(−ΔH/RT)_per_s": 18.5}}, "400 °C": {"log10_of_the_rate_per_s": {"ωB97M-V": -6.5, "PBE0-D3(BJ)": -5.6, "r²SCAN-D4": -4.3, "ωB97M(2)": -6.8, "CCSD(T)": -6.6}, "spread_across_methods_in_powers_of_ten": 2.4, "in_ωB97M-V": {"set_by": "the products' parting", "ΔH_kJ_per_mol": 322, "log10_of_the_prefactor_of_exp(−ΔH/RT)_per_s": 18.5}}}, "species": [{"species": "GaMe2(NEt2)", "name": "(diethylamido)dimethylgallium", "formula": "C6H16GaN", "spin": "singlet", "starts_relaxed": {"by the learned potential": 32, "by DFT, until clearly higher": 3}, "in_PBE0-D3(BJ)": {"bonds_to_the_centre": [{"ligand": "Me", "count": 2, "distances_Å": {"Ga–C": 1.956}, "bond_order": 0.89, "relaxed_force_constant_N_per_m": 234, "ligand's_intrinsic_charge_e": -0.3}, {"ligand": "NEt2", "count": 1, "distances_Å": {"Ga–N": 1.825}, "bond_order": 1.01, "relaxed_force_constant_N_per_m": 347, "ligand's_intrinsic_charge_e": -0.29}], "angles_degrees": {"C–Ga–C": [128], "C–Ga–N": [116]}, "centre's_charge_e": {"intrinsic": 0.88, "Bader": 1.39}, "dipole_moment_D": 0.01, "highest_filled_level_eV": -5.97, "orbital_gap_eV": 5.64, "zero_point_energy_kJ_per_mol": 552.2, "entropy_at_298_K_J_per_mol_K": 470, "strongest_harmonic_infrared_bands_[cm⁻¹,km/mol]": [[598, 78], [1228, 126], [3001, 103], [3043, 76], [3120, 145]], "atoms_Å": "Ga 0.000 0.000 0.000; C -1.024 -1.138 1.218; H -1.736 -1.755 0.666; H -1.576 -0.547 1.950; H -0.357 -1.813 1.759; C 0.219 1.943 0.072; H -0.211 2.360 0.983; H 1.275 2.218 0.032; H -0.274 2.414 -0.782; C 3.170 -0.280 -2.067; C 1.675 -0.153 -2.328; N 0.853 -0.855 -1.367; C 0.755 -2.284 -1.571; C -0.215 -2.683 -2.675; H 3.423 0.147 -1.094; H 3.489 -1.324 -2.067; H 3.747 0.244 -2.833; H 1.404 0.906 -2.317; H 1.456 -0.505 -3.345; H 0.437 -2.754 -0.636; H 1.745 -2.706 -1.792; H 0.062 -2.236 -3.632; H -0.233 -3.768 -2.808; H -1.226 -2.349 -2.431"}}, {"species": "GaMe(NEt2)", "name": "(diethylamido)(methyl)gallium", "formula": "C5H13GaN", "spin": "doublet", "⟨S²⟩_in_ωB97M-V": 0.753, "starts_relaxed": {"by the learned potential": 32, "by DFT, until clearly higher": 3}, "in_PBE0-D3(BJ)": {"bonds_to_the_centre": [{"ligand": "Me", "count": 1, "distances_Å": {"Ga–C": 1.993}, "bond_order": 0.92, "relaxed_force_constant_N_per_m": 184, "ligand's_intrinsic_charge_e": -0.26}, {"ligand": "NEt2", "count": 1, "distances_Å": {"Ga–N": 1.843}, "bond_order": 1.05, "relaxed_force_constant_N_per_m": 313, "ligand's_intrinsic_charge_e": -0.25}], "angles_degrees": {"C–Ga–N": [115]}, "centre's_charge_e": {"intrinsic": 0.52, "Bader": 0.9}, "centre's_intrinsic_spin_population": 0.78, "dipole_moment_D": 0.6, "highest_filled_level_eV": -5.14, "orbital_gap_eV": 3.09, "zero_point_energy_kJ_per_mol": 456.1, "entropy_at_298_K_J_per_mol_K": 435, "strongest_harmonic_infrared_bands_[cm⁻¹,km/mol]": [[1187, 63], [2964, 77], [2975, 82], [3044, 52], [3121, 70]], "atoms_Å": "Ga 0.000 0.000 0.000; C -1.836 0.476 -0.614; H -2.466 0.664 0.258; H -1.785 1.383 -1.220; H -2.269 -0.328 -1.206; C 2.917 -0.057 1.178; C 2.147 1.161 1.636; N 0.827 1.259 1.061; C 0.124 2.474 1.420; C -0.375 2.514 2.858; H 3.036 -0.064 0.092; H 2.406 -0.980 1.464; H 3.911 -0.070 1.629; H 2.720 2.066 1.377; H 2.094 1.147 2.734; H -0.731 2.600 0.749; H 0.781 3.338 1.241; H -1.066 1.689 3.046; H -0.898 3.452 3.058; H 0.445 2.435 3.573"}}, {"species": "Me", "name": "methyl radical", "formula": "CH3", "smiles": "[CH3]", "spin": "doublet", "⟨S²⟩_in_ωB97M-V": 0.753}], "run_times": ["search over shapes, conformers and spins, with the learned potential OrbMol-v2, 3 runs (4 to 24 atoms): 14 to 142 s each on 4 vCPUs (AMD EPYC, Intel Xeon).", "PBE0-D3(BJ) relaxations and vibrations, in the DFT code, 2 runs (20 to 24 atoms): 343 to 405 s each on 8 vCPUs (AMD EPYC).", "single points in four functionals, with PBE0's charges and bond orders, in the DFT code, 2 runs (20 to 24 atoms): 82 to 157 s each on 8 vCPUs (AMD EPYC).", "PBE0-D3(BJ) relaxations and vibrations, in the DFT code (4 atoms): 14 s on 4 vCPUs (Intel Xeon).", "single points in four functionals, with PBE0's charges and bond orders, in the DFT code (4 atoms): 15 s on 4 vCPUs (AMD EPYC).", "CCSD(T) in a triple-zeta basis, and MP2 in a quadruple-zeta one, in the DFT code, 2 runs (20 to 24 atoms): 431 to 1,183 s each on 32 vCPUs (AMD EPYC).", "CCSD(T) in a triple-zeta basis, and MP2 in a quadruple-zeta one, in the DFT code, in which at least one calculation stopped for want of memory (20 atoms): 241 s on 16 vCPUs (AMD EPYC).", "CCSD(T) in a triple-zeta basis, and MP2 in a quadruple-zeta one, in the DFT code (4 atoms): 4 s on 4 vCPUs (AMD EPYC).", "PBE0-D3(BJ) single points of the two unrelaxed fragments, in the DFT code (20 atoms): 8 s on 8 vCPUs (AMD EPYC)."]}